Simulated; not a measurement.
{"formula": "BaTa2O6", "space_group": "P-31m", "property": "point defect", "of": {"defect": "Cl on O's site"}, "method": {"name": "HSE06 supercell at one k-point, with the atoms held where r²SCAN left them after a search in PBEsol, and corrected for its size", "program": "VASP 6.6.1, with our DFT code for the band gap and the permittivities, and pydefect 0.10.1 for the correction"}, "notes": ["Charges from +1 to −1 were calculated, in a supercell of 72 atoms whose images lie 10.7 Å apart. There, at one mean-value k-point, away from Γ, VASP relaxed ten defect structures with PBEsol, and then, with r²SCAN, the best at each charge that the defect held. A relaxation stops, often at its first step in the second functional, once it is predicted to gain under 4 meV more in the first or 8 meV in the second, and that gain is counted. One that runs out of steps may have up to 50 meV left. The size correction (after Kumagai and Oba) uses a static permittivity of 9.5 to 18.3 by axis.", "Only the nearest neighbours are listed, so longer bonds may be left out.", "In such a compound of Ta, HSE06's gap may be too wide as well as too narrow, and the levels' depths err with it.", "The remaining notes are on the crystal's structure and ground state.", "In a wide-gap oxide of Ti, V, Nb, Ta, Mo or W, the gap in r²SCAN is typically 0 to 15% below the measured edge of absorption, by our tests."], "caution": "Some of these results are doubtful; see the notes after them.", "structure": {"cell": {"a": 5.351, "c": 5.679}, "sites": [["Ba", "1a", 0, 0, 0], ["Ta", "2d", "1/3", "2/3", 0.5], ["O", "6k", 0.3953, 0, 0.303]], "relaxed_in": "r²SCAN", "starting_structure": "a calculated one from the Alexandria database"}, "values": {"host_band_gap_eV": 5.93, "stable_charges": null, "transition_levels": [{"charges": "+1/-1", "above_valence_band_eV": null, "below_conduction_band_eV": null}]}, "ground_state": {"method": "r²SCAN", "program": "our DFT code", "energy_above_hull_meV_per_atom": 17, "magnetic_order": "none"}, "notes_on_the_results": {"notes": ["VASP then ran HSE06 on three of the defect's structures and on the perfect cell, with the atoms held. Those are the states that were stable in r²SCAN or might become so, and the hybrid hasn't tested any other charge. The valence-band top is the perfect cell's highest level, moved by r²SCAN's step from its k-point to the true top, and the gap of 5.9 eV is HSE06's by our DFT code. These values leave out spin–orbit coupling, which narrows the ground state's gap by 0.05 eV.", "The study in r²SCAN has these doubts. At a charge of −1, but for the move of the conduction-band bottom to HSE06's, electrons are bound hardly more deeply than in the perfect crystal, if at all, and may lie on the host. So that charge isn't counted. Whether a charge more negative than +1 is stable isn't known, since that turns on an energy that this method can't give. The hybrid ran only on its structures, so a level beside a charge of −1 isn't settled here either.", "As the Fermi level rises through the gap, the defect's charge seems to go from +1 to −1. (+1/−1) isn't settled, and came out 4.76 eV above the valence-band top and 1.17 eV below the conduction-band bottom. It takes more than one electron at once, but there the charge 0 lies 0.07 eV higher, so near that a negative U isn't shown.", "Counting from the valence-band top, the study from r²SCAN's energies, in the same gap, has (+1/−1) at 4.68 eV. Not all of that study's levels are settled.", "At a charge of +1, it has 2 Ta at 2.58 Å, 5 O at 2.86 to 3.02 Å and 2 Ba at 3.01 to 3.42 Å, where O had 2 Ta at 1.99 Å, 5 O at 2.50 to 2.85 Å and 1 Ba at 2.73 Å, and lies 0.6 Å off the site. At a charge of −1, it has 2 Ta at 2.59 to 2.63 Å, 6 O at 2.90 to 3.13 Å and 2 Ba at 2.97 to 3.51 Å, where O had 2 Ta at 1.99 Å, 5 O at 2.50 to 2.85 Å and 2 Ba at 2.73 to 3.67 Å, and lies 0.6 Å off the site.", "The remaining notes are on the crystal's structure and ground state.", "The crystal lies 17 meV per atom above another structure of this formula, one built by analogy with a form of BaNb₂O₆, in space group Pbam."], "on_the_method": {"known_error": "Twenty donors' levels were 0.13 eV from measured ones on average, but the eight deeper than 0.1 eV were 0.3 off and the worst 1.2."}}, "run_times": {"this_property": ["Our DFT code, r²SCAN single point (9 atoms, 81 k-points): 4 s on 4 vCPUs (AMD EPYC 9R45).", "Our DFT code, HSE06 single point with band energies (9 atoms, 4×4×4 k-mesh, bands at 5 k-points): 67 s on 16 vCPUs (Intel Xeon).", "Our DFT code, r²SCAN single point with band energies (9 atoms, 180 k-points, bands at 4 k-points): 8 s on 4 vCPUs (Intel Xeon 6975P-C).", "Our DFT code, r²SCAN DFPT Γ-point phonons, permittivity and Born charges with their ground state (9 atoms, 81 k-points, further k-points of its own for the field's response): 13 s on 16 vCPUs (AMD EPYC).", "pydefect, finite-size charge corrections, 11 runs: 2 to 4 s each on 4 vCPUs, summing to 31 s.", "Its runs, timed or not, include those on the perfect crystal, and the semilocal search for the defect's structures."]}}